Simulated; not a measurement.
{"formula": "TaB2", "space_group": "P6/mmm", "property": "the elastic constants, and the bulk, shear and Young's moduli", "method": {"name": "small strains, starting from the crystal as relaxed in rev-vdW-DF2", "program": "VASP 6.6.1", "run_in": "rev-vdW-DF2", "as_run": ["VASP strained the relaxed crystal, in rev-vdW-DF2."], "in_general": "The cell is strained slightly along each independent direction, its atoms are relaxed, and the elastic constants are read from the stresses, in the ground state's own method and magnetic order. The moduli are Hill's means for a dense polycrystal at 0 K. They say how a perfect crystal gives at first, and nothing of when it yields or breaks. Our DFT code, VASP or ABINIT gives the forces and stresses, and our own scripts fit the constants to them. Outside our DFT code they also relax the atoms, and they correct VASP's stress for its cutoff."}, "notes": ["VASP strained the relaxed crystal, in rev-vdW-DF2."], "values": {"bulk_modulus_in_GPa": 309, "shear_modulus_in_GPa": 197, "Young's_modulus_in_GPa": 487}, "structure": {"cell": {"a": 3.092, "c": 3.319}, "sites": [["Ta", "1a", 0, 0, 0], ["B", "2d", "1/3", "2/3", 0.5]], "relaxed_in": "rev-vdW-DF2", "starting_structure": "a measured one from the Crystallography Open Database"}, "notes_on_the_results": {"notes": ["Elastic constants in GPa (atoms relaxed under strains of about 2%, x along a and y in the plane of a and b): C₁₁ = 600, C₁₂ = 142, C₁₃ = 215, C₃₃ = 441, C₄₄ = 212.", "A polycrystal, by Hill's mean: bulk modulus 309 GPa, shear modulus 197 GPa, Young's modulus 487 GPa, Poisson's ratio 0.24."]}, "run_times": {"this_calculation": ["The learned potential PET-OMat, finite-difference Hessian to precondition DFT's relaxation, 4 runs (3 atoms): 1 to 7 s each on 4 vCPUs (AMD EPYC), summing to 16 s.", "VASP, rev-vdW-DF2 relaxation in a fixed cell for the elastic constants, 4 runs (3 atoms, 12,672 k-points): from 46 s (1 step) to 4.3 min (2 steps) on 16 vCPUs, summing to 9.2 min.", "Together these used 2.5 vCPU-hours."]}}